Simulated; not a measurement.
{"formula": "KV2O4(SeO3)", "space_group": "Pnma", "property": "band gap", "method": {"name": "HSE06, without phonons or spin–orbit coupling", "program": "dft", "known_error": "In our tests on seven magnetic oxides of Ti or V, HSE06's gap was 0.9 to 2.2 eV wider than the measured one."}, "notes": ["Whether the gap is direct is judged in the zone of the magnetic cell, which is twice as large as the crystal's primitive cell and folds its bands.", "Excitations within a partly filled d shell can absorb light far below this gap.", "The remaining notes are on the crystal's structure and ground state.", "r²SCAN+U can choose the wrong magnetic order, or give one to a crystal that really has none.", "A U can give moments to a compound with one d electron that really has none, as it does the metal SrVO₃, and VO₂, whose ions really pair."], "structure": {"cell": {"a": 18.069, "b": 5.431, "c": 6.981}, "sites": [["K", "4c", 0.0327, 0.25, 0.2457], ["V", "4c", 0.1169, 0.25, 0.7322], ["V", "4c", 0.3109, 0.25, 0.9487], ["Se", "4c", 0.351, 0.25, 0.4801], ["O", "4c", 0.0358, 0.25, 0.6353], ["O", "4c", 0.2218, 0.25, 0.8967], ["O", "4c", 0.3658, 0.25, 0.7281], ["O", "8d", 0.0918, 0.5119, 0.931], ["O", "8d", 0.1667, 0.0033, 0.5757]], "relaxed_in": "r²SCAN+U (U = 1 eV on V)", "starting_structure": "a calculated one from the Materials Project"}, "values": {"band_gap_eV": 3.43, "gap_type": "direct", "least_direct_gap_eV": 3.43, "sizes_of_the_largest_moments_within_atomic_spheres_μB": {"V": 0.7, "O": 0.1}}, "ground_state": {"method": "r²SCAN+U", "program": "dft", "energy_above_hull_meV_per_atom": 0, "band_gap_eV": 2.05, "magnetic_order": "antiferromagnetic"}, "run_times": {"this_property": ["HSE06 single point with band energies (88 atoms, 4 k-points, bands at 1 k-point, spin-polarised): 89 s on 32 vCPUs (AMD EPYC)."]}}